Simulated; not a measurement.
{"formula": "FeNiP", "space_group": "I-4m2", "property": "Bader charges", "method": {"name": "r²SCAN, with Bader's analysis of the density", "program": "our DFT code", "known_error": "In our tests on over 100 crystals, our DFT code's and VASP's mean charges of an element differed by 0.01 e in the median, and by about 0.3 e at most, in perchlorates, where our DFT code's match a calculation with all the electrons."}, "notes": ["A Bader charge is not an oxidation state: in a salt it's usually smaller, and in an alloy it also counts how the atoms share the space.", "Our own script averages the atoms' charges, and gives any maximum of the density on a bond between two like atoms of a non-metal or metalloid to those atoms.", "Electrons between the atoms, as in an electride, count as an atom's unless the density has a maximum there.", "The remaining notes are on the crystal's structure and ground state.", "r²SCAN puts the magnetic metals Cr, Fe and Co too low in energy beside many of their compounds, so one that has been made can seem unstable, most of all where that element is among its competing phases.", "r²SCAN can give a metal moments that are too large, or that the real one lacks, and can choose the wrong order."], "caution": "The crystal's structure or ground state is in some doubt; see the notes after the results.", "structure": {"cell": {"a": 3.658, "c": 5.421}, "sites": [["Fe", "2a", 0, 0, 0], ["Ni", "2b", 0, 0, 0.5], ["P", "2c", 0, 0.5, 0.25]], "relaxed_in": "r²SCAN", "starting_structure": "a calculated one from the Open Quantum Materials Database"}, "values": {"mean_charges_e": {"Fe": 0.57, "Ni": 0.11, "P": -0.67}, "mean_basin_volumes_Å3": {"Fe": 10.6, "Ni": 11.3, "P": 14.4}}, "ground_state": {"method": "r²SCAN", "program": "our DFT code", "energy_above_hull_meV_per_atom": 50, "magnetic_order": "antiferromagnetic"}, "notes_on_the_results": {"notes": ["The remaining notes are on the crystal's structure and ground state.", "The crystal's relaxation began in space group F-43m with 3 atoms in the primitive cell, and didn't keep that symmetry.", "The crystal lies 50 meV per atom above another structure of this formula, one built by analogy with a form of FeCoP, in space group Pnma.", "Another structure of this formula, one from the Materials Project in space group P-62m, lies 39 meV per atom below the crystal."]}, "run_times": {"this_property": ["Our DFT code, r²SCAN single point with Bader charges (6 atoms, 1,210 k-points, spin-polarised): 85 s on 4 vCPUs (AMD EPYC)."]}}